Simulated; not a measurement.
{"formula": "Ca2CuUS5", "space_group": "Cmc2_1", "property": "orbital make-up of the electronic states", "method": {"name": "r²SCAN, with Löwdin's projections of the states", "program": "our DFT code", "known_error": "In our tests on 61 crystals, our DFT code and VASP agreed within 0.05 eV on a centre and 1 point on a share nine times in ten, but another choice of orbitals often changes a share by 10 to 60% of itself, and typically moves a centre by 0.1 eV, or by 0.3 for an early metal's d and 0.7 for a metal's p."}, "notes": ["Our DFT code projects the states on free atoms' orbitals, made orthogonal by Löwdin's method, and our own script averages over energy, so counts and shares are approximate.", "A shell's centre is the mean energy of the middle 80% of its filled states, over all its element's atoms, and its marks are the means around their 10% and 90% points. Its count includes its share of the bonds, so a formally empty shell has one too.", "Energies are from the valence-band top, and states are counted down to −12 eV, or −17 for U 6d and S 3p. A shell may have gaps between its marks, so its centre is a mean and needn't be a level. Weight in a distant band can pull a mark far out, and the centre too.", "In reality the 5f states of U are much changed by spin–orbit coupling and by correlation, which are left out, so their figures are only a rough guide.", "The shares of the highest filled and the lowest empty state are means over any states that are degenerate with them. Those within 0.3 eV can differ, since a flatter band nearby can outweigh that state.", "The rest of the states lies in shells that aren't named, such as most elements' outer s, or in no orbital, as between the atoms. Most metals' empty p shells aren't projected on, so their neighbours' counts and shares take in part of that weight.", "The empty d shell of Ca is projected on for the shares, and not for the counts.", "The d shells of Ca and U are wide enough to take in part of the neighbours' states, so their weight in the filled states can be too high.", "The remaining notes are on the crystal's structure and ground state.", "A partly filled 5f shell has several states in r²SCAN, and a calculation can end in one that is up to 0.1 eV per atom above the lowest, with another gap and another ranking of the magnetic orders.", "The ground state's moments on uranium are the spins alone, without the orbital moments that spin–orbit coupling brings. The real moments on uranium, and their order, may be quite different, or they may vanish.", "r²SCAN puts the filled 5f levels of uranium too high and the empty ones too low, so the real gap may be much wider than r²SCAN's.", "With spin–orbit coupling a gap in r²SCAN is usually too narrow, so it needn't be nearer the real one than the gap without.", "r²SCAN can choose the wrong magnetic order, or give one to a crystal that really has none."], "caution": "The crystal's structure or ground state is in some doubt; see the notes after the results.", "values": {"filled_shells": {"Cu 3d": {"electrons_per_atom": 9.7, "centre_eV": -1.8, "lower_mark_eV": -3.5, "upper_mark_eV": -0.5}, "U 6d": {"electrons_per_atom": 2.7, "centre_eV": null, "lower_mark_eV": null, "upper_mark_eV": -1.9}, "U 5f": {"electrons_per_atom": 2.8, "centre_eV": -1.23, "lower_mark_eV": -3.0, "upper_mark_eV": -0.4}, "S 3p": {"electrons_per_atom": 4.8, "centre_eV": -2.71, "lower_mark_eV": -4.2, "upper_mark_eV": -1.0}}, "shares_within_0.3_eV_of_the_valence_band_top_percent": {"Cu 3d": 41, "S 3p": 39, "U 5f": 13, "Ca 3d": 3, "U 6d": 2, "the rest": 2}, "shares_within_0.3_eV_of_the_conduction_band_bottom_percent": {"U 5f": 83, "S 3p": 9, "U 6d": 3, "Cu 3d": 1, "Ca 3d": 1, "the rest": 3}, "shares_of_the_highest_filled_state_percent": {"S 3p": 48, "Cu 3d": 36, "U 5f": 9, "Ca 3d": 3, "U 6d": 1, "the rest": 3}, "shares_of_the_lowest_empty_state_percent": {"U 5f": 77, "U 6d": 9, "S 3p": 7, "Ca 3d": 2, "Cu 3d": 2, "the rest": 3}}, "structure": {"cell": {"a": 3.978, "b": 16.036, "c": 13.15}, "sites": [["Ca", "4a", 0, 0.0832, 0], ["Ca", "4a", 0, 0.0902, 0.2947], ["Cu", "4a", 0, 0.4184, 0.2464], ["U", "4a", 0, 0.214, 0.6344], ["S", "4a", 0, 0.0549, 0.6535], ["S", "4a", 0, 0.2728, 0.0016], ["S", "4a", 0, 0.2775, 0.2696], ["S", "4a", 0, 0.3758, 0.6451], ["S", "4a", 0, 0.4986, 0.3908]], "relaxed_in": "r²SCAN", "starting_structure": "a calculated one from the Alexandria database"}, "ground_state": {"method": "r²SCAN", "program": "our DFT code", "energy_above_hull_meV_per_atom": 46, "magnetic_order": "antiferromagnetic"}, "notes_on_the_results": {"notes": ["Part of U 6d lies far down, among the s bands, which pull its lower mark down to −12.7 eV, and can pull its centre too, which comes out at −5.01 eV, so neither is given as a value.", "The remaining notes are on the crystal's structure and ground state.", "The ground state's band edges weren't searched for again with spin–orbit coupling, so its gap with that may be too wide."]}, "run_times": {"this_property": ["Our DFT code, r²SCAN single point with density of states, 2 runs (36 atoms, 48 k-points, 245-point k-mesh for the density of states, spin-polarised): 11 to 15 min each on 16 vCPUs (Intel Xeon).", "Of these, the runs added for the analysis of the shells (methods run: r²SCAN) used 4.1 vCPU-hours.", "Of these, the runs added for the analysis of the band edges (methods run: r²SCAN) used 3.0 vCPU-hours.", "A calculation may also rest on runs that weren't added for it."]}}